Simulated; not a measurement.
{"formula": "ThOI", "space_group": "R-3m", "property": "effective masses", "method": {"name": "r²SCAN+rVV10 without spin–orbit coupling or phonons, as the bare bands' conductivity masses, averaged over each edge's carriers at 300 K", "program": "The DFT code and BoltzTraP2 26.3.1", "known_error": "We have no test on the bands of thorium, whose masses depend strongly on the functional."}, "notes": ["A carrier's mass is the harmonic mean over directions.", "The distance to the next band is the least at one k-point, among the states within 0.1 eV of the edge.", "In reality an actinide's 5f bands are much changed by spin–orbit coupling and by correlation, which are left out, so the figures for any edge that is made of them are only a rough guide.", "Coordinates of k are in the reciprocal axes of the conventional cell."], "caution": "The crystal's structure or ground state is in some doubt; see the notes after the results.", "values": {"electron_mass_mₑ": 0.93, "electron_masses_by_direction_mₑ": {"in the ab plane": 1.7, "along c": 0.49}, "electron_density_of_states_mass_mₑ": 1.0, "effective_density_of_conduction_states_at_300_K_per_cm3": 2.6e+19, "conduction_bottom_at": "zone-boundary point k = (0, 0, 1.5)", "distance_to_the_next_conduction_band_eV": 0.66, "hole_mass_mₑ": 2.1, "hole_masses_by_direction_mₑ": {"in the ab plane": 1.6, "along c": 8.0}, "hole_density_of_states_mass_mₑ": 10, "effective_density_of_valence_states_at_300_K_per_cm3": 7.9e+20, "valence_top_at": "near k = (0.29, 0, 0.7)", "distance_to_the_next_valence_band_eV": 2.98}, "structure": {"cell": {"a": 4.097, "c": 32.559}, "sites": [["Th", "6c", 0, 0, 0.2091], ["O", "6c", 0, 0, 0.1375], ["I", "6c", 0, 0, 0.3867]], "relaxed_in": "r²SCAN+rVV10", "starting_structure": "a calculated one from the Alexandria database"}, "ground_state": {"method": "r²SCAN+rVV10", "program": "dft", "energy_above_hull_meV_per_atom": 3, "magnetic_order": "none"}, "notes_on_the_results": {"notes": ["The remaining notes are on the crystal's structure and ground state.", "At its size, the gap in r²SCAN+rVV10 is typically 20 to 40% too narrow, by our tests, and can be under half the real one."]}, "run_times": {"this_property": ["r²SCAN+rVV10 single point with band energies, 2 runs (6 atoms, 169 k-points): 7 s (bands at 1 k-point) and 15 s (bands at 49 k-points) on 4 vCPUs (Intel Xeon).", "r²SCAN+rVV10 single point with band energies, 4 runs (6 atoms, 169 k-points): from 10 s (bands at 320 k-points) to 17 s (bands at 265 k-points) on 16 vCPUs (Intel Xeon), summing to 55 s.", "BoltzTraP2, band interpolation and Boltzmann transport (6 atoms, 3 bands, 547 irreducible k-points): 5 s on 4 vCPUs (Intel Xeon).", "Together these used 16 vCPU-minutes."]}}